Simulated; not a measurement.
{"formula": "GaRhTaO6", "space_group": "P4_2nm", "property": "relaxed structure and formation energy", "method": {"name": "r²SCAN", "program": "dft", "known_error": "On oxides and halides in our tests, it missed measured formation enthalpies by 0.07 eV per atom and volumes by 1% on average. Its competing phases and elements may have used any of our builds. Put on one zero, their energies agreed within 0.13 meV per atom in nine of ten, but about one magnetic run in fifty ended in another state."}, "notes": ["A learned potential took the relaxation's first steps, and DFT finished it. No distortion of lower symmetry was looked for, except any that an order of spins or orbitals brings, so the crystal may be unstable against one.", "The values with spin–orbit coupling rest on a further run, with no atom moved and the spins started along c. All the others leave it out.", "The hull is built from a list of measured and predicted phases of these elements, in the same method. Most of those were relaxed by a learned potential and then loosely by DFT, which in a few left the potential's cell as it was.", "In our tests the cohesive energies of 22 transition metals missed by 0.4 eV per atom on average, and a compound carries its elements' errors in proportion.", "A label such as O1 counts that element's sites, in the structure's order.", "Our list of phases has no other structure of this formula, so none was compared.", "Its gap is called direct or indirect in the zone of the magnetic cell, which is twice as large as the crystal's primitive cell and folds its bands.", "The magnetic orders were compared without spin–orbit coupling, which is strong on Rh, and can change which is lowest.", "r²SCAN can choose the wrong magnetic order, or give one to a crystal that really has none."], "caution": "Some of these results are doubtful; see the notes after them.", "values": {"formation_energy_eV_per_atom": -2.031, "energy_above_hull_meV_per_atom": 79, "cohesive_energy_eV_per_atom": 5.73, "band_gap_eV": 0.2, "gap_is_direct": false, "least_direct_gap_eV": 0.39, "density_g_per_cm3": 7.72, "volume_Å3_per_atom": 10.74, "magnetic_order": "antiferromagnetic", "kind_of_order_is_decided_in_this_method": true, "net_moment_μB_per_formula_unit": 0.0, "formation_energy_with_spin_orbit_eV_per_atom": -2.032, "band_gap_with_spin_orbit_eV": 0.19, "dimensions_of_bonding": 3, "is_polar": true, "nearest_neighbours_Å": {"Ga–O": 1.95, "Ta–O": 1.95, "Rh–O": 1.97}, "neighbours": {"Ga": "6 O (2 at 1.95, 2 at 1.98 and 2 at 2.00 Å) [GaO₆ octahedron, angles 80 to 100°]", "Rh": "6 O (2 at 1.97, 2 at 1.98 and 2 at 2.03 Å) [RhO₆ octahedron, angles 80 to 100°]", "Ta": "6 O (2 at 1.95, 2 at 1.99 and 2 at 2.02 Å) [TaO₆ octahedron, angles 79 to 98°]", "O1": "1 Ga at 1.98 Å, 1 Rh at 1.98 Å and 1 Ta at 1.99 Å", "O2": "1 Rh at 1.97 Å, 1 Ga at 2.00 Å and 1 Ta at 2.02 Å", "O3": "1 Ga at 1.95 Å, 1 Ta at 1.95 Å and 1 Rh at 2.03 Å"}, "shortest_distances_of_other_pairs_Å": {"Rh–Ta": 2.99, "Ga–Rh": 3.04, "Ga–Ta": 3.09}, "lowest_mixture_of_other_formulas": [{"formula": "GaTaO4", "space_group": "P2/c", "share_of_atoms": 0.667, "formation_energy_eV_per_atom": -2.687, "structure_is_by_analogy": true}, {"formula": "RhO2", "space_group": "P4_2/mnm", "share_of_atoms": 0.333, "formation_energy_eV_per_atom": -0.956, "structure_is_from": "the Materials Project"}], "energy_above_that_mixture_meV_per_atom": 79}, "structure": {"cell": {"a": 4.605, "c": 9.118}, "sites": [["Ga", "2a", 0, 0, 0], ["Rh", "2a", 0, 0, 0.3331], ["Ta", "2a", 0, 0, 0.6615], ["O", "4c", 0.1948, 0.1948, 0.1665], ["O", "4c", 0.1981, 0.1981, 0.8322], ["O", "4c", 0.2012, 0.2012, 0.5035]], "relaxed_in": "r²SCAN", "before_relaxation": {"source": "a calculated one from the Alexandria database", "space_group": "P4_2nm", "cell": {"a": 4.676, "c": 9.193}, "sites": [["Ga", "2a", 0, 0, 0], ["Rh", "2a", 0, 0, 0.3333], ["Ta", "2a", 0, 0, 0.6636], ["O", "4c", 0.1944, 0.1944, 0.1665], ["O", "4c", 0.1964, 0.1964, 0.8311], ["O", "4c", 0.2001, 0.2001, 0.5045]]}}, "notes_on_the_results": {"notes": ["Through its 6 O, Ga shares edges with 1 Rh and 1 Ta, and corners with 4 Rh and 4 Ta. Through its 6 O, Rh shares edges with 1 Ga and 1 Ta, and corners with 4 Ga and 4 Ta. Through its 6 O, Ta shares edges with 1 Ga and 1 Rh, and corners with 4 Ga and 4 Rh.", "The formation energy is relative to α-Ga, fcc Rh, bcc Ta and O₂ molecules.", "Without a U, the gap in r²SCAN of a compound with moments on an open d shell can be several times too narrow."]}, "run_times": {"relaxation_and_ground_state": ["The learned potential PET-MAD, first guess at the structure, which DFT may not use (18 atoms): 12 s on 4 vCPUs (AMD EPYC).", "r²SCAN single point, 5 runs (18 atoms): from 16 s (150 k-points, light settings) to 28 s (150 k-points, spin-polarised, light settings) on 4 vCPUs (AMD EPYC), summing to 1.9 min.", "r²SCAN single point, 12 runs (spin-polarised): from 10 s (18 atoms, 150 k-points, light settings) to 42 s (36 atoms, 72 k-points, light settings) on 16 vCPUs, summing to 4.0 min.", "r²SCAN relaxation, 3 runs (spin-polarised): from 27 s (18 atoms, 192 k-points, 7 steps) to 32 s (36 atoms, 75 k-points, 6 steps) on 16 vCPUs (AMD EPYC), summing to 86 s.", "r²SCAN single point with band energies, 3 runs (36 atoms, spin-polarised): from 18 s (32 k-points, bands at 11 k-points) to 55 s (243 k-points, bands at 40 k-points) on 16 vCPUs (AMD EPYC), summing to 2.0 min.", "r²SCAN+SOC single point with band energies (36 atoms, 32 k-points, bands at 11 k-points): 48 s on 16 vCPUs (AMD EPYC).", "Together these used 2.3 vCPU-hours."]}}